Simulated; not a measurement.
{"formula": "ZrTi2Co3", "space_group": "P4/mmm", "property": "magnetocrystalline anisotropy and orbital moments", "method": {"name": "r²SCAN with spin–orbit coupling, in the projected form, by second variation, summed by tetrahedra", "program": "dft", "known_error": "On 20 ferromagnetic metals in our tests, given their measured structures and orders, it had the measured easy direction for 16 and the anisotropy constant within a factor of two for 10, but another order can reverse its sign. r²SCAN has no unique form for spins that can tilt. On 60 random magnets with small cells, in the DFT code but with smearing, older PAW data and coarser k-meshes, the spin–orbit part in its multicollinear form, which we trust less, differed from the projected form's by a median of 21%, and had the other sign for 6. In the projected form, second variation came within 10% of self-consistent runs for 56 of the 58 of those that had both."}, "notes": ["The anisotropy is for 0 K, and includes the dipolar energy. We haven't tested the orbital moments against measurements.", "An element's sites are numbered as they come in the structure.", "The remaining notes are on the crystal's structure and ground state.", "r²SCAN puts the magnetic metals Cr, Fe and Co too low in energy beside many of their compounds, so one that has been made can seem unstable, most of all where that element is among its competing phases.", "r²SCAN can give a metal moments that are too large, or that the real one lacks, and can choose the wrong order."], "structure": {"cell": {"a": 3.047, "c": 9.266}, "sites": [["Zr", "1a", 0, 0, 0], ["Ti", "2g", 0, 0, 0.3403], ["Co", "1d", 0.5, 0.5, 0.5], ["Co", "2h", 0.5, 0.5, 0.1892]], "relaxed_in": "r²SCAN", "starting_structure": "a calculated one from the Alexandria database"}, "values": {"anisotropy_constant_MJ_per_m3": -0.15, "anisotropy_energy_meV_per_magnetic_atom": -0.026, "easy_plane_at_right_angles_to": "c", "direction_is_clear_of_the_k_point_error": true, "field_that_turns_it_out_of_the_plane_T": 0.95, "spin_magnetisation_T": 0.39, "orbital_moments_μB": {"spins along c": {"Zr": -0.006, "Ti": -0.011, "Co1": 0.044, "Co2": 0.048}, "spins along a": {"Zr": -0.005, "Ti": -0.014, "Co1": 0.043, "Co2": 0.05}}}, "ground_state": {"method": "r²SCAN", "program": "dft", "energy_above_hull_meV_per_atom": 24, "magnetic_order": "ferromagnetic"}, "notes_on_the_results": {"notes": ["Spin–orbit coupling is added to the collinear state by second variation. In r²SCAN the spin moments within atomic spheres are Zr −0.04, Ti −0.32, Co1 1.39, Co2 1.43 μB. The magnetic atoms are taken to be those of Co1 and Co2.", "The spins lie in the plane at right angles to c. Along c they cost 0.0261 meV per magnetic atom more, so K = −0.146 MJ/m³, to within about 0.002 from the k-points and how they are summed.", "In meV per magnetic atom, the energy along a less that along c is made of −0.0280 from spin–orbit coupling in second variation with smearing, +0.0005 from removing the smearing and +0.0014 from the dipolar fields between the atoms (without a sample's shape). Half the change in each element's spin–orbit energy is Zr +0.0002, Ti +0.0022, Co −0.0302. That splits what two elements cause together equally between them, and would add up to the first part if second order were exact.", "Orbital moments are means over a site's atoms, projected on orthogonalised (Löwdin) atomic orbitals, in second variation, and positive where parallel to the atom's spin.", "As a magnet it has no easy axis, and so no magnetic hardness.", "The dipolar part is summed over the spin density of the run without spin–orbit coupling. It leaves out each atom's field on itself, taking an atom to be all the points that lie nearest to it. With touching spheres as the atoms, it would be +0.0019 meV per magnetic atom, in place of +0.0014.", "In its projected form, r²SCAN sees the spin density only along the direction that is being tested, so a tilt of the spins away from that direction has no exchange field.", "The finest k-mesh has 3,456 points. The directions' energies are summed on it by tetrahedra, which have no smearing but converge more slowly with the k-mesh. The density, the spin and orbital moments and the elements' shares have a Gaussian smearing of 0.1 eV. The PAW data and the cutoff, of 561 eV, are the defaults of the DFT code."]}, "run_times": {"this_property": ["r²SCAN single point (6 atoms, 432 k-points, spin-polarised): 10 s on 4 vCPUs (Intel Xeon).", "NumPy and SciPy, dipolar sum over the spin density: 2 s on 4 vCPUs (Intel Xeon).", "r²SCAN single point with force-theorem magnetic anisotropy, continued from the converged state (6 atoms, 432 k-points, 3,456-point k-mesh for the non-self-consistent bands, spin-polarised): 96 s on 4 vCPUs (Intel Xeon).", "Together these used 7.2 vCPU-minutes."]}}